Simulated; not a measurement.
{"formula": "CsRuHBr6", "space_group": "P-1", "property": "relaxed structure and formation energy", "method": {"name": "r²SCAN+rVV10", "program": "dft"}, "notes": ["The hull is built from a list of measured and predicted phases of these elements, in the same method. Most of those were relaxed by a learned potential and then loosely by DFT, which in a few left the potential's cell as it was.", "In our tests the cohesive energies of 22 transition metals missed by 0.4 eV per atom on average, and a compound carries its elements' errors in proportion.", "A label such as Br1 counts that element's sites, in the structure's order.", "The formation energy is relative to bcc Cs, hcp Ru, H₂ molecules and solid Br₂.", "Our list of phases has no other structure of this formula, so none was compared.", "Its gap is called direct or indirect in the zone of the magnetic cell, which is twice as large as the crystal's primitive cell and folds its bands.", "Without a U, the gap in r²SCAN+rVV10 of a compound with moments on an open d shell can be several times too narrow.", "The calculation leaves out spin–orbit coupling, which is strong on Ru, and can change or remove the moments, and with them the order and any gap.", "r²SCAN+rVV10 can choose the wrong magnetic order, or give one to a crystal that really has none."], "structure": {"cell": {"a": 6.353, "b": 6.831, "c": 6.884, "alpha": 83.61, "beta": 88.37, "gamma": 64.71}, "sites": [["Cs", "1a", 0, 0, 0], ["Ru", "1h", 0.5, 0.5, 0.5], ["H", "1g", 0, 0.5, 0.5], ["Br", "2i", 0.0687, 0.7078, 0.5401], ["Br", "2i", 0.4177, 0.371, 0.2022], ["Br", "2i", 0.4859, 0.1806, 0.7005]], "relaxed_in": "r²SCAN+rVV10", "before_relaxation": {"source": "a calculated one from the Alexandria database", "space_group": "P1", "cell": {"a": 6.614, "b": 7.134, "c": 7.335, "alpha": 88.7, "beta": 88.9, "gamma": 64.45}, "sites": [["Cs", "1a", 0, 0, 0], ["Ru", "1a", 0.1847, 0.3426, 0.523], ["H", "1a", 0.6664, 0.3583, 0.5244], ["Br", "1a", 0.3911, 0.177, 0.2377], ["Br", "1a", 0.4185, 0.546, 0.5471], ["Br", "1a", 0.4623, 0.0508, 0.7079], ["Br", "1a", 0.9057, 0.6333, 0.3427], ["Br", "1a", 0.9479, 0.1441, 0.4995], ["Br", "1a", 0.98, 0.5063, 0.8111]]}}, "values": {"formation_energy_eV_per_atom": -0.712, "energy_above_hull_meV_per_atom": 51, "cohesive_energy_eV_per_atom": 2.79, "band_gap_eV": 0.44, "gap_is_direct": true, "least_direct_gap_eV": 0.44, "density_g_per_cm3": 4.42, "volume_Å3_per_atom": 29.82, "magnetic_order": "antiferromagnetic", "kind_of_order_is_decided_in_this_method": true, "net_moment_μB_per_formula_unit": 0.0, "dimensions_of_bonding": 3, "is_polar": false, "nearest_neighbours_Å": {"H–Br": 1.7, "Ru–Br": 2.47, "Cs–Br": 3.58}, "neighbours": {"Cs": "12 Br at 3.58 to 4.20 Å [2 more Br at 4.71 Å]", "Ru": "6 Br (2 at 2.47, 2 at 2.48 and 2 at 2.51 Å) [RuBr₆ octahedron]", "H": "2 Br at 1.70 Å (180° apart)", "Br1": "1 H at 1.70 Å, 1 Ru at 2.51 Å and 2 Cs at 3.84 and 3.96 Å", "Br2": "1 Ru at 2.47 Å and 2 Cs at 3.81 and 4.07 Å", "Br3": "1 Ru at 2.48 Å and 2 Cs at 3.58 and 4.20 Å"}, "lowest_mixture_of_other_formulas": [{"formula": "Cs2RuBr6", "space_group": "Fm-3m", "share_of_atoms": 0.5, "formation_energy_eV_per_atom": -1.218, "structure_is_from": "Alexandria"}, {"formula": "RuBr4", "space_group": "Pbca", "share_of_atoms": 0.278, "formation_energy_eV_per_atom": -0.344, "structure_is_by_analogy": true}, {"formula": "HBr", "space_group": "Cmc2_1", "share_of_atoms": 0.222, "formation_energy_eV_per_atom": -0.264, "structure_is_from": "the Materials Project"}], "energy_above_that_mixture_meV_per_atom": 51}, "notes_on_the_results": {"notes": ["DFT reaches this structure both by itself and after a learned potential has taken the relaxation's first steps. No distortion of lower symmetry was looked for, except any that an order of spins or orbitals brings, so the crystal may be unstable against one.", "The crystal's relaxation began in space group P1 with 9 atoms in the primitive cell, and ended within 0.03 Å of the higher symmetry of space group P-1."], "on_the_method": {"known_error": "On compounds with a large volume per atom in our tests, it missed measured formation enthalpies by 0.06 eV per atom and volumes by 1.7% on average. Its competing phases and elements may have used any of our builds. Put on one zero, their energies agreed within 0.13 meV per atom in nine of ten, but about one magnetic run in fifty ended in another state."}}, "run_times": {"relaxation_and_ground_state": ["The learned potential PET-MAD, first guess at the structure, which DFT may not use (9 atoms): 19 s on 4 vCPUs (AMD EPYC).", "r²SCAN+rVV10 single point, 2 runs (9 atoms): 28 s (80 k-points, light settings) and 29 s (36 k-points, spin-polarised) on 4 vCPUs (Intel Xeon).", "r²SCAN+rVV10 single point, 23 runs (spin-polarised): from 8 s (9 atoms, 100 k-points, light settings) to 42 s (36 atoms, 25 k-points, light settings) on 16 vCPUs, summing to 8.2 min.", "r²SCAN+rVV10 relaxation, 7 runs (spin-polarised): from 15 s (9 atoms, 48 k-points, 2 steps) to 80 s (9 atoms, 80 k-points, 11 steps) on 16 vCPUs, summing to 4.8 min.", "r²SCAN+rVV10 single point with band energies, 3 runs (18 atoms, 84 k-points, spin-polarised): from 56 s (bands at 15 k-points) to 88 s (bands at 155 k-points) on 16 vCPUs (Intel Xeon), summing to 3.7 min.", "Together these used 4.6 vCPU-hours."]}}